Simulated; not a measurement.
{"formula": "SrNpAs2", "space_group": "R-3m", "property": "magnetic ground state among collinear orders", "method": {"name": "r²SCAN+rVV10", "program": "dft", "known_error": "On compounds of Ce, Yb and the actinides in our tests, it told rightly whether a magnet has a net moment or is an antiferromagnet in 29 of 41, and gave moments to 30 of 43 that have no magnetic order."}, "notes": ["The moments are spins alone, and a site's is that within a sphere whose radius is about 0.4 of its atom's shortest bond.", "The values with spin–orbit coupling rest on a further run, with no atom moved and the spins started along c. All the others leave it out. A small change in an actinide's spin doesn't show that the coupling matters little.", "A partly filled 5f shell has several states in r²SCAN, and a calculation can end in one that is up to 0.1 eV per atom above the lowest, with another gap and another ranking of the magnetic orders. In our tests, r²SCAN's volumes for metals with moments on uranium, plutonium or americium ran from 6% too small to 15% too large.", "The moments on neptunium are the spins alone, without the orbital moment, which opposes the spin and is usually as large or larger. The real moments on neptunium, and their order, may be quite different, and in many such metals they vanish.", "DFT can miss strong correlation in the 5f bands of neptunium, so the real states at the Fermi level may be quite different.", "r²SCAN+rVV10 can give a metal moments that are too large, or that the real one lacks, and can choose the wrong order."], "caution": "Some of these results are doubtful; see the notes after them.", "values": {"magnetic_order": "antiferromagnetic", "kind_of_order_is_decided_in_this_method": false, "net_moment_μB_per_formula_unit": 0.0, "site_moments_μB": {"Np": [3.29, -3.29], "As": [0.17, -0.17]}, "with_spin_orbit": {"sizes_of_spin_moments_μB": {"Np": 3.11, "As": 0.15}}, "without_it_on_the_same_k_points": {"sizes_of_spin_moments_μB": {"Np": 3.29, "As": 0.17}}, "list_of_orders": [{"order": "the ground state's order (spins opposed in none of the Np–Np pairs at 4.23 Å, none at 7.33 Å and all at 7.57 Å)", "energy_meV_per_magnetic_atom": -2.6}, {"order": "spins opposed in none of the Np–Np pairs at 4.23 Å, none at 7.33 Å and half at 7.57 Å", "energy_meV_per_magnetic_atom": -0.8}, {"order": "parallel spins", "energy_meV_per_magnetic_atom": 0}, {"order": "spins opposed in 1/3 of the Np–Np pairs at 4.23 Å, 2/3 at 7.33 Å and 1/6 at 7.57 Å", "energy_meV_per_magnetic_atom": 22}]}, "structure": {"cell": {"a": 4.232, "c": 21.498}, "sites": [["Sr", "3a", 0, 0, 0], ["Np", "3b", 0, 0, 0.5], ["As", "6c", 0, 0, 0.24]], "relaxed_in": "r²SCAN+rVV10", "starting_structure": "a calculated one from the Open Quantum Materials Database"}, "ground_state": {"method": "r²SCAN+rVV10", "program": "dft", "energy_above_hull_meV_per_atom": 0}, "notes_on_the_results": {"notes": ["By their coarse meshes of k-points, the list's energies can be several meV off.", "The magnetic order is undecided, since the lowest states are too close to rank with confidence. One of them has a net moment of 3.0 μB per formula unit, and the values are for another. Spins are parallel out to 7.33 Å, and opposed in all of the Np–Np pairs at 7.57 Å and in none at 8.46 Å. The spins form alternating (001) layers, 7.2 Å apart.", "This is the lowest state found from seven collinear starts. The list's distances and energies, per Np, are from rougher runs with fewer k-points, on the structure relaxed from parallel spins. With the full k-points, and relaxed only where that promised a gain, this state lies 3.1 meV per Np below parallel spins. Relaxing this order promised next to no gain, so its structure is the one to which the parallel start relaxed. The list leaves out further states, from +65 up.", "Spin–orbit coupling takes the ground state's density of states at the Fermi level from 0.32 to 0.59 per eV per atom. So large a change may come from a sharp peak, and is then unreliable."]}}